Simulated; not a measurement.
{"formula": "ErBiW2O9", "space_group": "Pnma", "property": "formation and cohesive energy", "units": {"formation energy": "eV per atom"}, "notes": ["These energies are for 0 K, without zero-point motion, and without spin–orbit coupling unless their method names it.", "The starting structure is a calculated one from the Materials Project, with 52 atoms in the primitive cell.", "Our PAW files hold the 4f electrons of Er in the core, as those of a trivalent ion, so its 4f moments and levels are left out unless a method treats that shell by name.", "The ground states with a U are in PBE+U (U = 6.2 eV on W).", "A method without structure_from relaxed the crystal itself. Its time sums all of its runs on this crystal, with any search of magnetic orders. A method with structure_from starts from that ground state, whose runs its time leaves out, and so does one with relaxed_again_from, which then relaxes the crystal by its own method. Runs on elements and free atoms, which many crystals share, are mostly left out too. Machines differ, so like runs' times can differ severalfold. K-points are counted before symmetry."], "calculated": {"the local density approximation": [{"method": "LDA", "program": "our DFT code", "notes": ["Its PAW files were made for PBE, and in tests two programs' LDA formation energies typically differed by 0.01 eV per atom, and by 0.02 in oxides."], "values": {"formation energy": -2.637}, "vCPU_hours": 2.9, "longest_run": "Our DFT code, LDA relaxation (52 atoms, 18 k-points, 10 steps): 3.2 min on 16 vCPUs (Intel Xeon)"}], "GGAs": [{"method": "BLYP", "program": "our DFT code", "values": {"formation energy": -2.465}, "vCPU_hours": 3.5, "longest_run": "Our DFT code, BLYP relaxation (52 atoms, 20 k-points, 23 steps): 8.9 min on 16 vCPUs (AMD EPYC)"}, {"method": "PBE", "program": "VASP 6.6.1", "values": {"formation energy": -2.324}}, {"method": "PBE", "program": "our DFT code", "values": {"formation energy": -2.328}, "vCPU_hours": 3.6, "longest_run": "Our DFT code, PBE relaxation (52 atoms, 20 k-points, 21 steps): 7.6 min on 16 vCPUs (Intel Xeon)"}, {"method": "PBEsol", "program": "our DFT code", "values": {"formation energy": -2.381}, "vCPU_hours": 1.7, "longest_run": "Our DFT code, PBEsol relaxation (52 atoms, 20 k-points, 18 steps): 2.8 min on 16 vCPUs (AMD EPYC)"}, {"method": "PBEsol", "program": "VASP 6.6.1", "values": {"formation energy": -2.38}}, {"method": "revPBE", "program": "our DFT code", "values": {"formation energy": -2.187}, "vCPU_hours": 1.9, "longest_run": "Our DFT code, revPBE relaxation (52 atoms, 20 k-points, 23 steps): 4.0 min on 16 vCPUs (AMD EPYC)"}, {"method": "RPBE", "program": "our DFT code", "values": {"formation energy": -2.184}, "vCPU_hours": 2.0, "longest_run": "Our DFT code, RPBE relaxation (52 atoms, 20 k-points, 25 steps): 4.5 min on 16 vCPUs (AMD EPYC)"}], "GGAs with dispersion forces": [{"method": "BEEF-vdW", "program": "VASP 6.6.1", "values": {"formation energy": -2.346}}, {"method": "optB86b-vdW", "program": "VASP 6.6.1", "values": {"formation energy": -2.478}}, {"method": "optB88-vdW", "program": "VASP 6.6.1", "values": {"formation energy": -2.567}}, {"method": "PBE+D3", "program": "our DFT code", "values": {"formation energy": -2.352}, "vCPU_hours": 2.9, "longest_run": "Our DFT code, PBE+D3 relaxation (52 atoms, 20 k-points, 19 steps): 7.3 min on 16 vCPUs (AMD EPYC)"}, {"method": "rev-vdW-DF2", "program": "VASP 6.6.1", "values": {"formation energy": -2.467}}, {"method": "revPBE+D3", "program": "our DFT code", "values": {"formation energy": -2.244}, "vCPU_hours": 2.9, "longest_run": "Our DFT code, revPBE+D3 relaxation (52 atoms, 20 k-points, 19 steps): 6.5 min on 16 vCPUs (AMD EPYC)"}, {"method": "rVV10", "program": "VASP 6.6.1", "values": {"formation energy": -2.515}}, {"method": "vdW-DF-cx", "program": "VASP 6.6.1", "values": {"formation energy": -2.408}}, {"method": "vdW-DF2", "program": "VASP 6.6.1", "values": {"formation energy": -2.656}}, {"method": "vdW-DF3-opt2", "program": "VASP 6.6.1", "values": {"formation energy": -2.501}}], "meta-GGAs": [{"method": "LAK", "program": "VASP 6.6.1", "values": {"formation energy": -2.586}}, {"method": "MS2", "program": "VASP 6.6.1", "values": {"formation energy": -2.329}}, {"method": "revTPSS", "program": "VASP 6.6.1", "notes": ["In our tests this functional took one or more elements, which it isn't run on, to energies that seem too low by over 0.1 eV per atom. A compound could do the same."], "values": {"formation energy": -2.287}}, {"method": "r²SCAN", "program": "our DFT code", "values": {}}, {"method": "r²SCAN", "program": "VASP 6.6.1", "values": {}}, {"method": "r²SCAN+D3", "program": "our DFT code", "values": {"formation energy": -2.535}, "vCPU_hours": 1.0, "longest_run": "Our DFT code, r²SCAN+D3 single point with band energies (52 atoms, 20 k-points, bands at 51 k-points): 67 s on 16 vCPUs (Intel Xeon)"}, {"method": "r²SCAN+D4", "program": "our DFT code", "values": {}, "vCPU_hours": 0.76, "longest_run": "Our DFT code, r²SCAN+D4 relaxation (52 atoms, 20 k-points, 13 steps): 41 s on 16 vCPUs (AMD EPYC)"}, {"method": "r²SCAN+rVV10", "program": "our DFT code", "values": {}}, {"method": "SCAN", "program": "VASP 6.6.1", "values": {"formation energy": -2.469}}, {"method": "r²SCAN+rVV10, corrected for spin–orbit coupling", "program": "our DFT code", "structure_from": "r²SCAN+rVV10", "spin_orbit_shift_from": {}, "values": {}}, {"method": "r²SCAN, corrected for spin–orbit coupling", "program": "our DFT code", "structure_from": "r²SCAN", "spin_orbit_shift_from": {}, "values": {}}], "functionals with a Hubbard U": [{"method": "PBE+U", "program": "our DFT code", "is_fitted_to_such_measurements": true, "notes": ["The reference energies of O₂, F₂, Cl₂ and each metal with a U, and most values of U, were fitted to measured formation enthalpies, which may have included this crystal's."], "values": {"formation energy": -2.476}, "vCPU_hours": 2.8, "longest_run": "Our DFT code, PBE+U relaxation (52 atoms, 20 k-points, 17 steps): 3.3 min on 16 vCPUs (AMD EPYC)"}], "hybrid functionals": [{"method": "B3LYP", "program": "our DFT code", "values": {"formation energy": -2.506}, "vCPU_hours": 25, "longest_run": "Our DFT code, B3LYP relaxation (52 atoms, 12 k-points, 11 steps): 29 min on 32 vCPUs (Intel Xeon)"}, {"method": "HSE06", "program": "our DFT code", "values": {}}, {"method": "HSE06+D3", "program": "our DFT code", "values": {"formation energy": -2.313}, "vCPU_hours": 13, "longest_run": "Our DFT code, HSE06+D3 relaxation (52 atoms, 12 k-points, 6 steps): 12 min on 32 vCPUs (Intel Xeon)"}, {"method": "HSEsol", "program": "our DFT code", "values": {}, "vCPU_hours": 28, "longest_run": "Our DFT code, HSEsol relaxation (52 atoms, 12 k-points, 8 steps): 34 min on 32 vCPUs (Intel Xeon)"}, {"method": "PBE0", "program": "our DFT code", "values": {}, "vCPU_hours": 13, "longest_run": "Our DFT code, PBE0 relaxation (52 atoms, 12 k-points, 9 steps): 14 min on 32 vCPUs (AMD EPYC)"}, {"method": "r²SCAN0", "program": "our DFT code", "values": {}, "vCPU_hours": 16, "longest_run": "Our DFT code, r²SCAN0 single point with band energies (52 atoms, 18 k-points, bands at 6 k-points): 14 min on 32 vCPUs (Intel Xeon)"}, {"method": "r²SCANh", "program": "our DFT code", "values": {}, "vCPU_hours": 11, "longest_run": "Our DFT code, r²SCANh relaxation (52 atoms, 12 k-points, 7 steps): 13 min on 32 vCPUs (AMD EPYC)"}, {"method": "HSE06, corrected for spin–orbit coupling", "program": "our DFT code", "structure_from": "HSE06", "spin_orbit_shift_from": {}, "values": {}}]}, "without_a_value": [{"methods": ["HSE06 in VASP"], "why": "Our set-up doesn't run it."}, {"methods": ["AM05 in VASP"], "why": "It ran, and gave no value of this that we count. Its report says: Elemental O couldn't be calculated in AM05, so there is no formation energy."}, {"methods": ["r²SCAN in ABINIT"], "why": "Our set-up doesn't run it."}, {"methods": ["r²SCAN-L in VASP"], "why": "Our set-up doesn't run it."}, {"methods": ["OFR2 in VASP"], "why": "Our set-up doesn't run it."}], "notes_on_the_results": {"notes_on_several_methods": [{"methods": ["r²SCAN", "r²SCAN+D4", "r²SCAN+rVV10", "r²SCAN+rVV10, corrected for spin–orbit coupling", "r²SCAN, corrected for spin–orbit coupling"]}]}}